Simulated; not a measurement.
{"formula": "Cs2CuNbSe4", "space_group": "Fddd", "property": "the band gap in LAK, TASK, mTASK or HLE17, semilocal stand-ins for a hybrid", "method": {"name": "a meta-GGA made for gaps, starting from the crystal as relaxed in r²SCAN+rVV10", "program": "VASP 6.6.1", "settings": {"functional": "LAK"}, "run_in": "LAK", "in_general": "Each meta-GGA is self-consistent on the ground state's structure and magnetic order, without spin–orbit coupling. Against measured gaps, our mean signed errors for s–p semiconductors and for insulators over 4.5 eV were: TASK +0.1 and −0.5 eV, mTASK +0.4 and +0.5, LAK −0.2 and −2.4, HLE17 −0.3 and −1.7, and r²SCAN −0.6 and −2.5. All were low for oxides with empty d shells, and TASK averaged −0.7 in oxides and fluorides. VASP gives the levels, and our own scripts find the band edges. Any check in GPAW calls Libxc through a wrapper of our own for LAK and HLE17, and makes some of its PAW files afresh."}, "structure": {"origin_choice": 2, "cell": {"a": 5.773, "b": 14.454, "c": 25.259}, "sites": [["Cs", "16g", 0.125, 0.125, 0.4461], ["Cu", "8a", 0.125, 0.125, 0.125], ["Nb", "8b", 0.125, 0.125, 0.625], ["Se", "32h", 0.1219, 0.2796, 0.9295]], "relaxed_in": "r²SCAN+rVV10", "starting_structure": "a measured one from the Crystallography Open Database"}, "values": {"band_gap_in_LAK_in_eV": 1.94, "excess_of_the_least_direct_gap_over_the_band_gap_in_LAK_in_eV": 0.36}, "notes_on_the_results": {"notes": ["Band gap in LAK, by VASP, on the structure that r²SCAN+rVV10 gave: 1.94 eV, indirect, from a point near k = (0.57, 0.08, 0.08) to Γ. The least direct gap is 2.30 eV, at a point near k = (0.47, 0, 0). Here k is in the reciprocal axes of the conventional cell.", "Band gap in r²SCAN+rVV10 itself, by our DFT code in the ground state: 1.87 eV, indirect, from a point near k = (0.57, 0.08, 0.08) to Γ."]}, "run_times": {"this_calculation": ["VASP, LAK ground state and band-edge search (16 atoms, 20 k-points): 14 min on 16 vCPUs (AMD EPYC)."]}}